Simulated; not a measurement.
{"formula": "ThMg3Rh4", "space_group": "R-3m", "property": "relaxed structure and formation energy", "method": {"name": "r²SCAN", "program": "our DFT code", "known_error": "On alloys and other crystals with few anions or none in our tests, it missed measured formation enthalpies by 0.05 eV per atom and volumes by 1.5% on average. Its competing phases and elements may have used any of our builds. Put on one zero, their energies agreed within 0.13 meV per atom in nine of ten, but about one magnetic run in fifty ended in another state."}, "notes": ["A learned potential took the relaxation's first steps, and DFT finished it. No distortion of lower symmetry was looked for, except any that an order of spins or orbitals brings, so the crystal may be unstable against one.", "The values with spin–orbit coupling rest on a further run, with no atom moved. All the others leave it out. In our tests on ThN and ThTe, the coupling raised the formation energy by 0.01 eV per atom in our DFT code, but by 0.06 and 0.03 in VASP.", "The hull is built from a list of measured and predicted phases of these elements, in the same method. Most of those were relaxed by a learned potential and then loosely by DFT, which in a few left the potential's cell as it was.", "In our tests the cohesive energies of 22 transition metals missed by 0.4 eV per atom on average, and a compound carries its elements' errors in proportion.", "In our tests the cohesive energies of Th to Cm missed by up to 1 eV per atom.", "The states at the Fermi level are averaged over about 0.1 eV.", "A label such as Mg1 counts that element's sites, in the structure's order.", "The formation energy is relative to fcc Th, hcp Mg and fcc Rh.", "Our list of phases has no other structure of this formula, so none was compared.", "Thorium has no stable isotope, so this crystal is radioactive."], "values": {"formation_energy_eV_per_atom": -0.674, "energy_above_hull_meV_per_atom": 0, "cohesive_energy_eV_per_atom": 4.78, "band_gap_eV": 0.0, "states_at_fermi_level_per_eV_per_atom": 0.3, "unenhanced_sommerfeld_coefficient_mJ_per_K2_per_mol_of_atoms": 0.71, "density_g_per_cm3": 8.87, "volume_Å3_per_atom": 16.78, "magnetic_order": "none", "formation_energy_with_spin_orbit_eV_per_atom": -0.68, "band_gap_with_spin_orbit_eV": 0.0, "states_at_fermi_level_with_spin_orbit_per_eV_per_atom": 0.3, "dimensions_of_bonding": 3, "is_polar": false, "nearest_neighbours_Å": {"Mg–Rh": 2.63, "Th–Rh": 2.75}, "neighbours": {"Th": "8 Rh (2 at 2.75 and 6 at 2.82 Å) [cube]", "Mg1": "8 Rh (2 at 2.71 and 6 at 2.81 Å) and 6 Mg at 3.11 Å", "Mg2": "8 Rh at 2.63 to 3.09 Å and 3 Mg at 3.11 Å", "Rh1": "7 Mg (1 at 2.63, 3 at 2.72 and 3 at 2.81 Å), 1 Th at 2.75 Å and 3 Rh at 3.15 Å", "Rh2": "5 Mg (1 at 2.71, 3 at 2.84 and 1 at 3.09 Å), 3 Th at 2.82 Å and 6 Rh (3 at 3.15 and 3 at 3.33 Å)"}, "shortest_distances_of_other_pairs_Å": {"Th–Mg": 3.35}, "lowest_mixture_of_other_formulas": [{"formula": "ThMg5Rh6", "space_group": "Cmmm", "share_of_atoms": 0.5, "formation_energy_eV_per_atom": -0.627, "structure_is_from": "Alexandria"}, {"formula": "ThMg2Rh3", "space_group": "P-3m1", "share_of_atoms": 0.5, "formation_energy_eV_per_atom": -0.716, "structure_is_by_analogy": true}], "energy_above_that_mixture_meV_per_atom": -3}, "structure": {"cell": {"a": 4.56, "c": 22.361}, "sites": [["Th", "3a", 0, 0, 0], ["Mg", "3b", 0, 0, 0.5], ["Mg", "6c", 0, 0, 0.2404], ["Rh", "6c", 0, 0, 0.123], ["Rh", "6c", 0, 0, 0.3789]], "relaxed_in": "r²SCAN", "before_relaxation": {"source": "a calculated one from the Alexandria database", "space_group": "R-3m", "cell": {"a": 4.592, "c": 22.549}, "sites": [["Th", "3a", 0, 0, 0], ["Mg", "3b", 0, 0, 0.5], ["Mg", "6c", 0, 0, 0.2411], ["Rh", "6c", 0, 0, 0.1233], ["Rh", "6c", 0, 0, 0.3788]]}}, "notes_on_the_results": {"notes": ["The relaxed crystal is itself among the listed phases, one from Alexandria.", "No lower state came from starting with parallel spins."]}, "run_times": {"relaxation_and_ground_state": ["The learned potential PET-MAD, first guess at the structure, which DFT may not use (8 atoms): 19 s on 4 vCPUs (AMD EPYC).", "Our DFT code, r²SCAN single point, 5 runs (8 atoms): from 7 s (256 k-points, light settings) to 18 s (256 k-points, spin-polarised, light settings) on 4 vCPUs (Intel Xeon), summing to 66 s.", "Our DFT code, r²SCAN relaxation (8 atoms, 256 k-points, 6 steps): 22 s on 4 vCPUs (Intel Xeon).", "Our DFT code, r²SCAN relaxation (8 atoms, 864 k-points, 5 steps): 15 s on 16 vCPUs (Intel Xeon).", "Our DFT code, r²SCAN single point with band energies, 2 runs (8 atoms, 392 k-points): 7 s (bands at 180 k-points) and 14 s (bands at 525 k-points) on 16 vCPUs (Intel Xeon).", "Our DFT code, r²SCAN single point with band energies, 2 runs (8 atoms, 392 k-points, bands at 30 k-points): 8 to 17 s each on 4 vCPUs (Intel Xeon).", "Our DFT code, r²SCAN single point with density of states (8 atoms, 196 k-points, 1,568-point k-mesh for the density of states): 19 s on 4 vCPUs (Intel Xeon).", "Our DFT code, r²SCAN+SOC single point with density of states (8 atoms, 196 k-points, 1,568-point k-mesh for the density of states): 22 s on 16 vCPUs (Intel Xeon).", "Together these used 26 vCPU-minutes."]}}